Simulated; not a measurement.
{"formula": "MgZrAu2Zn2", "space_group": "P-3m1", "property": "electric field gradients and quadrupole couplings", "method": {"name": "r²SCAN", "program": "dft", "known_error": "These runs use's own PAW data, which differ from the ground state's."}, "notes": ["The gradients are for atoms at rest. Vzz is the tensor's principal value of largest size. A coupling is the size of eQVzz/h, for the isotope's tabulated quadrupole moment Q (Stone, IAEA, INDC(NDS)-0833, 2021).", "Spin–orbit coupling is left out, which can move the gradients at and beside Au. In our tests it moved some heavy elements' by next to nothing, and Bi's in Bi₂Se₃ by over half."], "caution": "Some of these results are doubtful; see the notes after them.", "structure": {"cell": {"a": 4.446, "c": 6.163}, "sites": [["Mg", "1a", 0, 0, 0], ["Zr", "1b", 0, 0, 0.5], ["Au", "2d", "1/3", "2/3", 0.256], ["Zn", "2d", "1/3", "2/3", 0.7568]], "relaxed_in": "r²SCAN", "starting_structure": "a calculated one from the Alexandria database"}, "values": {"sites": {"Mg": {"Vzz_1e21_V_per_m2": -1.82, "asymmetry": 0.0, "isotope": "25Mg", "quadrupole_coupling_size_MHz": 8.78, "highest_NQR_line_MHz": 2.63}, "Zr": {"Vzz_1e21_V_per_m2": -4.74, "asymmetry": 0.0, "isotope": "91Zr", "quadrupole_coupling_size_MHz": 20.2, "highest_NQR_line_MHz": 6.05}, "Au": {"Vzz_1e21_V_per_m2": 31.1, "asymmetry": 0.0, "Vzz_axis": "along c", "isotope": "197Au", "quadrupole_coupling_size_MHz": 412, "highest_NQR_line_MHz": 206}, "Zn": {"Vzz_1e21_V_per_m2": 9.08, "asymmetry": 0.0, "isotope": "67Zn", "quadrupole_coupling_size_MHz": 26.8, "highest_NQR_line_MHz": 8.04}}}, "ground_state": {"method": "r²SCAN", "program": "dft", "energy_above_hull_meV_per_atom": 20, "magnetic_order": "none"}, "notes_on_the_results": {"notes": ["By Löwdin's projections in the DFT code, Au's d orbitals hold 9.69 electrons, and dxy + dx²−y² − (dxz + dyz)/2 − dz² is −0.05, with z along the axis of Vzz. These counts move charge from anions to cations, so they compare only between sites with like neighbours, and to about 0.03 electron. A positive imbalance makes Vzz more positive, but uneven p orbitals, which aren't counted, often outweigh it.", "The gradient at Au is less sure than the known error says. Those of linear gold(I) were 11 to 38% too small, and those of square-planar gold(III) up to 1.9 mm/s off, most of all where the measured one is near zero.", "At Mg, Zr and Zn, a coarser mesh of k-points may change the gradient by up to a quarter, or by 0.04 × 10²¹ V/m² where it is small."]}, "run_times": {"this_property": ["r²SCAN single point with electric field gradients (6 atoms, 3,888 k-points): 51 s on 4 vCPUs (Intel Xeon).", "r²SCAN single point with electric field gradients on a coarser k-mesh as a check (6 atoms, 2,156 k-points): 26 s on 4 vCPUs (Intel Xeon).", "r²SCAN single point (6 atoms, 972 k-points): 17 s on 4 vCPUs (AMD EPYC).", "Together these used 6.3 vCPU-minutes."]}}